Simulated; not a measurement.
{"formula": "BaAu4Al", "space_group": "C2/m", "property": "relaxed structure and formation energy", "method": {"name": "r²SCAN", "program": "dft", "known_error": "On alloys and other crystals with few anions or none in our tests, it missed measured formation enthalpies by 0.05 eV per atom and volumes by 1.5% on average. Its competing phases and elements may have used any of our builds. Put on one zero, their energies agreed within 0.13 meV per atom in nine of ten, but about one magnetic run in fifty ended in another state."}, "notes": ["A learned potential took the relaxation's first steps, and DFT finished it. No distortion of lower symmetry was looked for, except any that an order of spins or orbitals brings, so the crystal may be unstable against one.", "The values with spin–orbit coupling rest on a further run, with no atom moved. All the others leave it out.", "The hull is built from a list of measured and predicted phases of these elements, in the same method. Most of those were relaxed by a learned potential and then loosely by DFT, which in a few left the potential's cell as it was.", "In our tests the cohesive energies of 22 transition metals missed by 0.4 eV per atom on average, and a compound carries its elements' errors in proportion.", "The states at the Fermi level are averaged over about 0.1 eV.", "A label such as Au1 counts that element's sites, in the structure's order.", "The formation energy is relative to bcc Ba, fcc Au and fcc Al.", "Our list of phases has no other structure of this formula, so none was compared."], "structure": {"cell": {"a": 13.295, "b": 6.357, "c": 6.522, "beta": 89.41}, "sites": [["Ba", "4i", 0.2066, 0, 0.8322], ["Au", "4g", 0, 0.2467, 0], ["Au", "4i", 0.2735, 0, 0.337], ["Au", "8j", 0.0947, 0.2214, 0.385], ["Al", "4i", 0.4591, 0, 0.3021]], "relaxed_in": "r²SCAN", "before_relaxation": {"source": "a calculated one from the Alexandria database", "space_group": "C2/m", "cell": {"a": 13.453, "b": 6.367, "c": 6.646, "beta": 90.13}, "sites": [["Ba", "4i", 0.2051, 0, 0.8284], ["Au", "4g", 0, 0.2477, 0], ["Au", "4i", 0.2729, 0, 0.3372], ["Au", "8j", 0.0945, 0.2241, 0.3871], ["Al", "4i", 0.4579, 0, 0.3006]]}}, "values": {"formation_energy_eV_per_atom": -0.549, "energy_above_hull_meV_per_atom": 85, "cohesive_energy_eV_per_atom": 3.77, "band_gap_eV": 0.0, "states_at_fermi_level_per_eV_per_atom": 0.3, "unenhanced_sommerfeld_coefficient_mJ_per_K2_per_mol_of_atoms": 0.7, "density_g_per_cm3": 11.47, "volume_Å3_per_atom": 22.97, "magnetic_order": "none", "formation_energy_with_spin_orbit_eV_per_atom": -0.548, "band_gap_with_spin_orbit_eV": 0.0, "states_at_fermi_level_with_spin_orbit_per_eV_per_atom": 0.31, "dimensions_of_bonding": 3, "is_polar": false, "nearest_neighbours_Å": {"Au–Al": 2.48, "Ba–Au": 3.34}, "neighbours": {"Ba": "10 Au at 3.34 to 3.58 Å, 2 Al at 3.97 Å and 2 Ba at 4.03 Å", "Au1": "2 Al at 2.60 Å, 4 Au (2 at 2.83, 1 at 3.14 and 1 at 3.22 Å) and 2 Ba at 3.34 Å", "Au2": "1 Al at 2.48 Å, 4 Au (2 at 2.78 and 2 at 3.09 Å) and 4 Ba (1 at 3.34, 2 at 3.37 and 1 at 3.42 Å)", "Au3": "2 Al at 2.59 and 2.79 Å, 5 Au at 2.78 to 3.09 Å and 2 Ba at 3.47 and 3.58 Å [1 more Au at 3.54 Å]", "Al": "7 Au at 2.48 to 2.79 Å and 1 Al at 2.81 Å"}, "lowest_mixture_of_other_formulas": [{"formula": "BaAu5Al2", "space_group": "Pnma", "share_of_atoms": 0.667, "formation_energy_eV_per_atom": -0.625, "structure_is_by_analogy": true}, {"formula": "BaAu2", "space_group": "P6/mmm", "share_of_atoms": 0.167, "formation_energy_eV_per_atom": -0.816, "structure_is_from": "the Materials Project"}, {"formula": "BaAu5", "space_group": "P6/mmm", "share_of_atoms": 0.167, "formation_energy_eV_per_atom": -0.486, "structure_is_from": "the Materials Project"}], "energy_above_that_mixture_meV_per_atom": 85}, "notes_on_the_results": {"notes": ["No lower state came from starting with parallel spins.", "Its electrons could fill whole bands, but these overlap the next by at least 1.21 eV."]}, "run_times": {"relaxation_and_ground_state": ["The learned potential PET-MAD, first guess at the structure, which DFT may not use (12 atoms): 12 s on 4 vCPUs (AMD EPYC).", "r²SCAN single point, 2 runs (12 atoms): 10 s (144 k-points, light settings) and 11 s (36 k-points, spin-polarised) on 4 vCPUs (AMD EPYC).", "r²SCAN single point, 3 runs (12 atoms): from 10 s (320 k-points) to 12 s (144 k-points, spin-polarised, light settings) on 16 vCPUs, summing to 32 s.", "r²SCAN relaxation, 2 runs (12 atoms): 19 s (320 k-points, 5 steps) and 66 s (144 k-points, 6 steps) on 16 vCPUs.", "r²SCAN single point with band energies (12 atoms, 162 k-points, bands at 236 k-points): 22 s on 16 vCPUs (Intel Xeon).", "r²SCAN single point with density of states (12 atoms, 90 k-points, 720-point k-mesh for the density of states): 8 s on 16 vCPUs (AMD EPYC).", "r²SCAN+SOC single point with density of states (12 atoms, 90 k-points, 720-point k-mesh for the density of states): 84 s on 16 vCPUs (Intel Xeon).", "Together these used 64 vCPU-minutes."]}}